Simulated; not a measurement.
{"formula": "PuOF", "space_group": "P4/nmm", "property": "band gap", "method": {"name": "HSE06, without phonons or spin–orbit coupling", "program": "dft", "known_error": "We have no test on such magnets, and in our tests on four magnetic dioxides of actinides HSE06 missed the measured gap by 0.3 eV on average."}, "notes": ["HSE06 with spin–orbit coupling isn't set up here for magnets.", "Spin–orbit coupling, which is left out, splits a partly filled f shell, and may change this gap markedly.", "The remaining notes are on the crystal's structure and ground state.", "A partly filled 5f shell has several states in r²SCAN, and a calculation can end in one that is up to 0.1 eV per atom above the lowest, with another gap and another ranking of the magnetic orders.", "r²SCAN puts the filled 5f levels of plutonium too high and the empty ones too low, so the real gap may be much wider than r²SCAN's, as it was by 1.5 to 2 eV in our tests of three dioxides.", "The ground state's two gaps alone don't show whether spin–orbit coupling has inverted the bands.", "r²SCAN can choose the wrong magnetic order, or give one to a crystal that really has none."], "caution": "The crystal's structure or ground state is in some doubt; see the notes after the results.", "values": {"band_gap_eV": 3.03, "gap_type": "indirect", "valence_top_at": "Z", "conduction_bottom_at": "X", "least_direct_gap_eV": 3.09, "least_direct_gap_at": "R", "band_gap_with_spin_orbit_eV": null}, "structure": {"origin_choice": 2, "cell": {"a": 3.975, "c": 5.724}, "sites": [["Pu", "2c", 0.25, 0.25, 0.2158], ["O", "2a", 0.75, 0.25, 0], ["F", "2b", 0.75, 0.25, 0.5]], "relaxed_in": "r²SCAN", "starting_structure": "a calculated one from the Materials Project"}, "ground_state": {"method": "r²SCAN", "program": "dft", "energy_above_hull_meV_per_atom": 0, "band_gap_eV": 0.56, "band_gap_with_spin_orbit_eV": 0.51, "magnetic_order": "antiferromagnetic"}, "notes_on_the_results": {"notes": ["The remaining notes are on the crystal's structure and ground state.", "The ground state's moments on plutonium are the spins alone, without the orbital moments that spin–orbit coupling brings. The real moments on plutonium, and their order, may be quite different, or they may vanish.", "A distortion to a lower symmetry strains the crystal by up to 1.7% and shifts atoms by up to 0.05 Å, which is averaged out in the structure that is given."]}, "run_times": {"this_property": ["HSE06 single point with band energies, 2 runs (6 atoms, 72 k-points, bands at 4 k-points, spin-polarised): 85 s to 2.0 min each on 16 vCPUs (AMD EPYC).", "PBEsol+U single point, 3 runs (6 atoms, 36 k-points, spin-polarised): 8 to 25 s each on 4 vCPUs (AMD EPYC), summing to 42 s.", "PBEsol+U search for the lowest filling of the orbitals (6 atoms, 36 k-points, spin-polarised, light settings): 31 s on 4 vCPUs (AMD EPYC).", "Together these used 60 vCPU-minutes."]}}